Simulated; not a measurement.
{"formula": "MnGeO3", "space_group": "R-3", "property": "magnetic ground state among collinear orders", "method": {"name": "r²SCAN+U (U = 1.7 eV on Mn)", "program": "dft", "known_error": "On oxides and halides with a U in our tests, it told rightly whether a magnet has a net moment or is an antiferromagnet in 158 of 184, missed measured ordered moments by 0.3 μB on average, and gave an order to 10 of 11 that really have none."}, "notes": ["The moments are spins alone, and a site's is that within a sphere whose radius is about 0.4 of its atom's shortest bond.", "The measured crystal that matches it was made under high pressure, and may be only metastable at normal pressure.", "In our tests on oxides of divalent Mn or Ni, the gap in r²SCAN with a U was mostly too narrow, by up to 1.8 eV."], "caution": "Some of these results are doubtful; see the notes after them.", "structure": {"cell": {"a": 5.021, "c": 14.395}, "sites": [["Mn", "6c", 0, 0, 0.1363], ["Ge", "6c", 0, 0, 0.3427], ["O", "18f", 0.0128, 0.3824, 0.9261]], "relaxed_in": "r²SCAN+U (U = 1.7 eV on Mn)", "starting_structure": "a measured one from the Crystallography Open Database"}, "values": {"magnetic_order": "antiferromagnetic", "kind_of_order_is_decided_in_this_method": true, "net_moment_μB_per_formula_unit": 0.0, "site_moments_μB": {"Mn": [4.16, -4.16]}, "list_of_orders": [{"order": "the ground state's order (spins opposed in all of the Mn–Mn pairs at 3.05 Å and all at 3.87 Å)", "energy_meV_per_magnetic_atom": -40}, {"order": "spins opposed in all of the Mn–Mn pairs at 3.05 Å and none at 3.87 Å", "energy_meV_per_magnetic_atom": -37}, {"order": "spins opposed in 2/3 of the Mn–Mn pairs at 3.05 Å and none at 3.87 Å", "energy_meV_per_magnetic_atom": -27}, {"order": "spins opposed in 2/3 of the Mn–Mn pairs at 3.05 Å and all at 3.87 Å", "energy_meV_per_magnetic_atom": -27}, {"order": "parallel spins", "energy_meV_per_magnetic_atom": 0}]}, "measured": ["The measured magnetic order is antiferromagnetic, with neighbouring spins antiparallel within each layer, by neutron diffraction, on a powder (Tsuzuki et al., Journal of the Physical Society of Japan, 1974).", "The measured ordered moment of its Mn atoms is 4.6 μB, at 4.2 K, by neutron diffraction, on a powder (Tsuzuki et al., Journal of the Physical Society of Japan, 1974).", "A real order can be non-collinear, or repeat over a longer distance than any of the few arrangements that are calculated.", "An ordered moment that is measured by neutrons includes the orbital part, and in an antiferromagnet is lowered by zero-point fluctuations of the spins, while a calculated one is the spin within a sphere."], "ground_state": {"method": "r²SCAN+U", "program": "dft", "energy_above_hull_meV_per_atom": 0}, "notes_on_the_results": {"notes": ["By their coarse meshes of k-points, the list's energies can be several meV off.", "Spins are opposed in all of the Mn–Mn pairs at 3.03 Å and in all at 3.92 Å. The spins form alternating (012) layers, 1.7 to 2.0 Å apart.", "This is the lowest state found from eight collinear starts. The list's distances and energies, per Mn, are from rougher runs with fewer k-points, on the structure relaxed from parallel spins. With the two compared states relaxed and with the full k-points, this state lies 41 meV per Mn below parallel spins. The list leaves out further states, from −16.7 up."]}}